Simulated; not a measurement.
{"formula": "Cr2GaC", "space_group": "R-3m", "property": "Bader charges", "method": {"name": "r²SCAN, with Bader's analysis of the density", "program": "our DFT code", "known_error": "In our tests on over 100 crystals, our DFT code's and VASP's mean charges of an element differed by 0.01 e in the median, and by about 0.3 e at most, in perchlorates, where our DFT code's match a calculation with all the electrons."}, "notes": ["A Bader charge is not an oxidation state: in a salt it's usually smaller, and in an alloy it also counts how the atoms share the space.", "Our own script averages the atoms' charges, and gives any maximum of the density on a bond between two like atoms of a non-metal or metalloid to those atoms.", "Electrons between the atoms, as in an electride, count as an atom's unless the density has a maximum there.", "The remaining notes are on the crystal's structure and ground state.", "r²SCAN puts the magnetic metals Cr, Fe and Co too low in energy beside many of their compounds, so one that has been made can seem unstable, most of all where that element is among its competing phases.", "r²SCAN can give a metal moments that are too large, or that the real one lacks, and can choose the wrong order."], "caution": "The crystal's structure or ground state is in some doubt; see the notes after the results.", "structure": {"cell": {"a": 2.957, "c": 18.862}, "sites": [["Cr", "6c", 0, 0, 0.2223], ["Ga", "3a", 0, 0, 0], ["C", "3b", 0, 0, 0.5]], "relaxed_in": "r²SCAN", "starting_structure": "a calculated one from the Alexandria database"}, "values": {"mean_charges_e": {"Cr": 1.03, "Ga": -0.47, "C": -1.59}, "mean_basin_volumes_Å3": {"Cr": 9.8, "Ga": 17.8, "C": 10.1}}, "ground_state": {"method": "r²SCAN", "program": "our DFT code", "energy_above_hull_meV_per_atom": 21, "magnetic_order": "antiferromagnetic"}, "notes_on_the_results": {"notes": ["The remaining notes are on the crystal's structure and ground state.", "The crystal lies 21 meV per atom above another structure of this formula, one from the Materials Project in space group P6_3/mmc."]}, "run_times": {"this_property": ["Our DFT code, r²SCAN single point with Bader charges (8 atoms, 1,323 k-points, spin-polarised): 15 s on 16 vCPUs (AMD EPYC)."]}}